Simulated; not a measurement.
{"material": "amorphous TeO₂", "defect": "Ti in place of Te", "method": "These results are calculated by density functional theory, in the hybrid HSE06 unless a key names another functional. The film is modelled by 6 periodic cells, with no surface, which were chosen from 8 for a low energy and a wide gap. First the learned potential PET-MAD-S 1.6 quenched them from the melt at about 50 K/ps, with springs to keep hot anions from pairing. r²SCAN then aged each by keeping whichever of over 100 local disturbances lowered it, and r²SCAN+rVV10 relaxed it to zero stress. Plain r²SCAN then relaxed its atoms once more. Each site is a random Te atom of a cell. The film only relaxes about the defect, and isn't melted or annealed with it, so an impurity that was there during growth may be bonded otherwise. Our plane-wave PAW DFT code relaxed each charge at fixed volume and spin, first in r²SCAN (500 eV) from distorted starts and from the neighbouring charges' structures, and then in HSE06 (450 eV) from the best of those, at Γ. Spin–orbit coupling and zero-point motion are left out. Charged cells have Kumagai and Oba's correction, and vertical levels that of Gake et al., both in our own code, with the film's dielectric constants from perturbation theory in r²SCAN, at Γ in one to three of its cells.", "known_error": "In our tests, mostly on vacancies, H and main-group guests in oxides and nitrides, a site's thermodynamic level in HSE06 moved by 0.05 eV in VASP at the same structures (root mean square), by 0.2 in a cell four times as large, and by 0.2 with 60% more starts, which moved a mean of six sites by 0.1. Most hardly moved, and a few by 1 eV or more. Those starts moved HSE06's vertical levels by 0.4 eV, and formation energies in both HSE06 and r²SCAN by 0.2, apart from two sites in Si₃N₄. Where we compared them, HSE06's gaps of such cells lay from about 1.5 eV under measured ones (SiO₂ and AlN) to about 1 over (Nb₂O₅), so whether a level near an edge is in a real film's gap isn't settled.", "check_against_measurements": "In HSE06, eleven vertical levels in amorphous oxides were 0.9 eV from measured absorption, photoemission and detrapping energies (root mean square), which misses our bar of 0.6, though an absorption also has the attraction that these leave out. The error in a change was 1.2 eV, against 2.1 for predicting none. HSE06's thermodynamic levels in two silicate glasses failed against redox potentials in melts: under 80% of pairs were in order, and changes were worse than predicting none. A melt compensates each charge and these cells don't, and the errors follow the defect's charge, by about 1 eV for each unit.", "definitions": "A level is the Fermi level at which two relaxed charges are equal in energy, whatever barrier lies between them. A vertical level keeps the atoms of its first charge, and has no attraction between electron and hole. Each method's edges are its own highest filled and lowest empty levels of the same cell with nothing added. They can be tail states, and they and the film's own traps can lie on the miscoordinated atoms that a fast quench leaves. U is the level at which a charge gains an electron less that at which it loses one. It is given only at sites where every carrier is on or beside the defect, and the spin on the Ti changes in both steps with no bond between anions made or broken, so its mean needn't be the difference of the mean levels. A carrier counts as spread if under about half of it lies in a sphere of 15 atoms' volume. So small a cell can't hold a shallow, hydrogen-like state. A state with no unpaired electron is spin-restricted. Each method has its own state of each charge, which is the lowest that it found, except that one with a spread carrier has to be 0.7 eV lower to count, and one with a carrier trapped elsewhere 0.5 eV. Charges that weren't tried can be lower, as the film itself can trap further carriers. A bond is any contact within 0.45 Å of the covalent radii's sum that no third atom bridges at over 80°. Formation energies have the Fermi level at the method's own valence edge, and exchange atoms with ω-Ti and trigonal Te. They leave out what the glass itself gained, where undoing the defect shows a gain. If the Ti held all the change, its formal valence would be the charge plus 4. An atom's spin or share is that in its Voronoi cell.", "charges_tried": ["+1", "0", "−1", "−2"], "site": "6 of 6", "place_angstrom": [3.95, 10.72, 3.24], "bonds_of_the_Te_that_was_there_in_r2scan": "O at 1.86, O at 1.87, O at 2.13, O at 2.15 Å", "the_host_cells_atoms_by_number_of_bonds_in_r2scan": {"O": {"1": 6, "2": 59, "3": 3}, "Te": {"3": 7, "4": 23, "5": 4}}, "structure_before_relaxing_made_from_the_r2scan_host": {"lattice_angstrom": [[11.893, 0.335, 0.009], [0.335, 11.0, 0.235], [0.012, 0.231, 12.333]], "positions_angstrom": {"O1": [7.55, 8.55, 1.08], "O2": [6.77, 0.76, 7.57], "O3": [0.49, 6.57, 5.17], "O4": [11.77, 10.83, 11.58], "O5": [7.14, 11.31, 1.65], "O6": [11.79, 1.25, 8.59], "O7": [9.92, 4.62, 5.18], "O8": [5.36, 3.52, 10.26], "O9": [9.12, 1.61, 8.93], "O10": [6.45, 7.18, 3.12], "O11": [2.31, 1.28, 10.06], "O12": [8.0, 2.45, 2.32], "O13": [5.99, 5.73, 5.47], "O14": [1.18, 7.8, 7.3], "O15": [2.62, 2.95, 5.1], "O16": [5.87, 5.89, 0.74], "O17": [2.37, 4.57, 7.22], "O18": [4.67, 8.47, 11.64], "O19": [0.33, 5.23, 8.66], "O20": [9.49, 1.94, 4.45], "O21": [5.15, 10.5, 9.87], "O22": [4.75, 3.03, 7.01], "O23": [12.02, 5.08, 3.08], "O24": [9.6, 10.71, 3.03], "O25": [7.17, 8.66, 9.95], "O26": [8.67, 8.79, 7.75], "O27": [10.53, 3.58, 7.85], "O28": [7.69, 4.19, 4.2], "O29": [2.49, 6.7, 11.8], "O30": [4.27, 6.38, 3.49], "O31": [3.87, 4.59, 1.78], "O32": [3.88, 9.08, 4.12], "O33": [2.95, 2.08, 1.41], "O34": [7.34, 9.42, 3.81], "O35": [8.97, 10.5, 5.77], "O36": [11.97, 7.04, 1.03], "O37": [1.68, 7.37, 3.15], "O38": [3.4, 7.02, 5.8], "O39": [10.39, 8.61, 10.47], "O40": [5.71, 2.93, 1.18], "O41": [11.02, 10.19, 7.47], "O42": [11.5, 9.58, 4.54], "O43": [5.98, 11.1, 5.32], "O44": [7.02, 6.63, 7.92], "O45": [2.05, 9.34, 12.25], "O46": [8.48, 6.97, 4.86], "O47": [4.93, 9.66, 1.68], "O48": [6.75, 1.27, 10.22], "O49": [10.68, 5.1, 12.23], "O50": [0.17, 1.71, 5.9], "O51": [1.97, 10.31, 7.0], "O52": [6.76, 5.85, 10.38], "O53": [2.38, 4.11, 10.01], "O54": [2.14, 0.41, 4.41], "O55": [8.4, 6.03, 1.86], "O56": [5.5, 9.28, 7.5], "O57": [9.94, 6.26, 7.27], "O58": [1.45, 4.14, 0.64], "O59": [4.45, 5.66, 8.64], "O60": [4.56, 1.49, 11.74], "O61": [11.83, 10.4, 1.81], "O62": [11.96, 3.03, 10.88], "O63": [12.06, 2.37, 2.12], "O64": [8.02, 4.12, -0.04], "O65": [9.77, 2.14, 0.13], "O66": [2.4, 10.34, 2.27], "O67": [8.94, 10.88, 11.44], "O68": [3.01, 8.86, 9.11], "Te69": [5.48, 11.16, 7.09], "Te70": [7.69, 6.2, 12.4], "Te71": [3.32, 7.79, 0.53], "Te72": [5.19, 7.44, 4.88], "Te73": [11.39, 11.17, 3.56], "Te74": [8.03, 11.14, 4.19], "Te75": [7.47, 2.13, 0.58], "Te76": [11.85, 6.94, 3.16], "Te77": [4.01, 3.16, 0.29], "Te78": [0.59, 5.75, 12.0], "Te79": [1.16, 2.48, 9.3], "Te80": [8.04, 5.36, 5.77], "Te81": [1.28, 10.76, 0.58], "Te82": [9.39, 3.54, 3.5], "Te83": [11.35, 5.13, 6.92], "Te84": [6.1, 4.81, 8.95], "Te85": [4.83, 1.62, 9.88], "Te86": [1.46, 3.27, 2.43], "Te87": [3.81, 4.18, 5.95], "Te88": [10.31, 9.65, 11.97], "Te89": [1.27, 9.33, 8.45], "Te90": [10.04, 9.01, 6.4], "Te91": [10.11, 3.62, 11.16], "Te92": [8.23, 7.83, 2.92], "Te93": [1.81, 8.01, 5.26], "Te94": [4.98, 8.68, 9.41], "Te95": [2.32, 5.6, 8.85], "Te96": [10.45, 1.68, 7.33], "Te97": [8.3, 7.42, 9.07], "Te98": [8.28, 11.15, 9.47], "Te99": [6.38, 9.96, 0.51], "Te100": [1.98, 1.24, 6.09], "Te101": [5.51, 5.2, 2.56], "Ti102": [3.95, 10.72, 3.24]}}, "gap_in_hse06_ev": 3.91, "gap_in_r2scan_ev": 3.09, "levels": [{"charges": "+1/0", "above_valence_edge_in_hse06_ev": 0.76, "below_conduction_edge_in_hse06_ev": 3.15, "above_valence_edge_in_r2scan_ev": 0.4, "notes_on_hse06": ["Here a carrier lies mainly on the film's atoms beyond the defect's first neighbours at charge +1, in a trap that the film has anyway or that the defect made."]}, {"charges": "0/−1", "above_valence_edge_in_hse06_ev": 3.16, "below_conduction_edge_in_hse06_ev": 0.75, "above_valence_edge_in_r2scan_ev": 2.59}, {"charges": "−1/−2", "above_valence_edge_in_hse06_ev": 2.01, "below_conduction_edge_in_hse06_ev": 1.9, "above_valence_edge_in_r2scan_ev": 1.53, "notes_on_hse06": ["Here a carrier lies mainly on the film's atoms beyond the defect's first neighbours at charge −2, in a trap that the film has anyway or that the defect made."]}, {"charges": "0/−2", "above_valence_edge_in_hse06_ev": 2.58, "below_conduction_edge_in_hse06_ev": 1.33, "above_valence_edge_in_r2scan_ev": 2.06, "notes_on_hse06": ["Here a carrier lies mainly on the film's atoms beyond the defect's first neighbours at charge −2, in a trap that the film has anyway or that the defect made."]}], "vertical_levels": [{"from_charge": "−1", "to_charge": "0", "above_valence_edge_in_hse06_ev": 1.88, "below_conduction_edge_in_hse06_ev": 2.03}], "states_in_hse06": [{"charge": "+1", "unpaired_electrons": 1, "carriers": "some trapped elsewhere in the film", "lowest_of_the_charges_tried_at_fermi_levels": "below 0.76 eV", "formation_energy_in_r2scan_ev": -6.85, "correction_included_in_hse06_ev": -0.06, "bonds_of_the_added_Ti": "O at 1.77, O at 1.80, O at 1.90, O at 1.94, O at 2.05 Å", "atoms_with_most_spin": [{"atom": "Te79", "spin": 0.28, "from_the_added_atom_angstrom": 7.2, "bonds": "O at 1.88, O at 1.89, O at 1.90, O at 2.06, O at 2.27 Å"}, {"atom": "O11", "spin": 0.27, "from_the_added_atom_angstrom": 5.9, "bonds": "Te at 1.88, Te at 2.40 Å"}, {"atom": "O27", "spin": 0.2, "from_the_added_atom_angstrom": 7.4, "bonds": "Te at 1.99, Te at 2.06 Å"}], "other_minima": [{"uncorrected_energy_over_this_in_hse06_ev": 0.49, "unpaired_electrons": 1}, {"uncorrected_energy_over_this_in_hse06_ev": 1.01, "unpaired_electrons": 1, "carriers": "on or beside the defect"}], "unpaired_electrons_tried_in_either_method": [1], "starts": {"HSE06": 4, "r²SCAN": 12}, "largest_force_ev_per_angstrom": 0.016, "relaxed_positions_of_atoms_that_moved_over_0.15_angstrom": {"O1": [7.33, 8.66, 1.45], "O2": [6.85, 0.5, 6.17], "O3": [0.26, 6.08, 5.08], "O4": [11.45, 10.79, 11.63], "O5": [7.12, 11.44, 1.72], "O6": [12.32, 1.02, 8.62], "O7": [10.24, 4.43, 5.18], "O8": [5.07, 3.9, 9.7], "O9": [9.47, 1.24, 9.28], "O10": [6.71, 6.96, 3.58], "O11": [2.59, 2.22, 10.34], "O12": [7.76, 2.65, 2.34], "O13": [5.54, 5.56, 5.66], "O14": [2.86, 7.95, 8.18], "O15": [2.09, 3.05, 5.29], "O16": [6.07, 5.94, 0.9], "O17": [3.12, 4.57, 7.28], "O18": [4.53, 8.66, 12.14], "O19": [0.99, 6.29, 7.57], "O20": [9.23, 1.92, 4.45], "O21": [5.86, 10.8, 9.97], "O22": [4.8, 2.71, 6.14], "O23": [11.88, 4.83, 2.77], "O25": [7.08, 8.58, 9.77], "O26": [8.83, 8.9, 7.82], "O27": [11.15, 3.23, 8.38], "O28": [7.94, 4.42, 4.19], "O29": [2.44, 6.72, 11.6], "O30": [4.37, 6.5, 3.24], "O31": [3.8, 4.71, 1.58], "O32": [3.07, 8.87, 4.19], "O33": [2.96, 2.15, 1.05], "O34": [7.58, 9.34, 4.43], "O35": [9.52, 10.68, 5.78], "O37": [1.45, 7.11, 3.24], "O38": [3.18, 6.68, 5.52], "O39": [9.93, 8.52, 10.89], "O40": [5.61, 3.1, 1.09], "O41": [11.2, 10.24, 7.74], "O42": [11.7, 9.46, 4.42], "O43": [4.82, 10.94, 4.99], "O44": [7.29, 6.72, 7.61], "O45": [1.8, 9.29, 12.16], "O46": [9.0, 6.96, 4.95], "O47": [5.1, 9.89, 2.52], "O48": [6.87, 1.93, 9.51], "O49": [10.69, 4.97, 12.09], "O50": [0.07, 1.38, 5.97], "O51": [1.97, 10.07, 6.79], "O52": [7.12, 5.77, 9.92], "O53": [0.89, 4.54, 9.98], "O54": [1.94, 0.59, 4.12], "O55": [8.72, 6.08, 1.88], "O56": [5.5, 9.51, 7.48], "O57": [10.21, 6.04, 7.16], "O58": [1.43, 4.16, 0.37], "O59": [4.75, 6.36, 8.48], "O60": [4.9, 1.88, 11.47], "O62": [11.76, 2.58, 11.01], "O63": [12.15, 2.17, 1.75], "O65": [9.57, 2.06, 0.3], "O66": [2.56, 10.46, 1.97], "O67": [8.46, 10.92, 11.41], "O68": [3.38, 10.4, 9.15], "Te69": [5.37, 11.36, 6.71], "Te70": [7.9, 6.23, 12.57], "Te71": [2.99, 7.73, 0.56], "Te72": [5.07, 7.2, 4.91], "Te74": [8.17, 11.23, 4.49], "Te75": [7.31, 2.12, 0.59], "Te76": [11.62, 6.66, 2.9], "Te77": [4.0, 3.31, 0.02], "Te78": [0.49, 5.74, 11.73], "Te79": [0.96, 2.71, 9.51], "Te80": [8.69, 5.33, 5.83], "Te82": [9.28, 3.42, 3.34], "Te83": [11.84, 5.28, 6.57], "Te84": [6.16, 5.11, 8.44], "Te85": [4.86, 1.98, 9.59], "Te86": [1.45, 3.16, 2.08], "Te87": [3.75, 4.07, 5.53], "Te88": [9.96, 9.81, 12.16], "Te89": [1.76, 9.62, 8.58], "Te90": [10.24, 9.12, 6.6], "Te91": [9.99, 3.42, 11.23], "Te92": [8.25, 7.95, 3.27], "Te93": [1.69, 7.79, 5.06], "Te94": [5.1, 9.18, 9.34], "Te95": [2.73, 6.07, 8.53], "Te96": [10.7, 1.45, 7.63], "Te98": [8.15, 11.28, 9.55], "Te99": [6.09, 9.96, 0.95], "Te100": [1.91, 1.17, 5.89], "Te101": [5.42, 5.07, 2.47], "Ti102": [3.55, 10.42, 3.47]}}, {"charge": "0", "unpaired_electrons": 0, "lowest_of_the_charges_tried_at_fermi_levels": "above 0.76 eV and below 2.58 eV", "formation_energy_in_r2scan_ev": -6.45, "bonds_of_the_added_Ti": "O at 1.73, O at 1.90, O at 1.92, O at 1.97, O at 2.05 Å", "unpaired_electrons_tried_in_either_method": [0], "starts": {"HSE06": 3, "r²SCAN": 17}, "largest_force_ev_per_angstrom": 0.027, "relaxed_positions_of_atoms_that_moved_over_0.15_angstrom": {"O1": [7.53, 8.37, 1.16], "O2": [6.76, 0.85, 7.34], "O3": [0.8, 7.15, 4.7], "O4": [11.79, 10.59, 11.57], "O5": [7.39, 11.1, 1.86], "O6": [11.72, 1.29, 8.44], "O7": [10.06, 4.24, 5.4], "O8": [5.02, 3.57, 10.46], "O9": [9.1, 1.7, 8.65], "O11": [2.88, 2.21, 11.1], "O12": [8.49, 2.5, 2.11], "O13": [5.9, 5.39, 5.42], "O14": [1.06, 7.48, 7.34], "O15": [2.52, 3.14, 5.34], "O16": [5.49, 5.73, 0.91], "O17": [2.01, 4.65, 7.42], "O18": [4.87, 8.44, 11.64], "O19": [-0.11, 5.48, 8.72], "O20": [9.78, 1.86, 4.24], "O21": [5.56, 10.45, 9.9], "O22": [4.39, 2.92, 7.39], "O23": [11.58, 5.89, 2.98], "O25": [7.23, 8.4, 9.83], "O27": [10.89, 3.56, 7.8], "O28": [7.78, 3.81, 4.31], "O29": [2.48, 6.9, 11.8], "O30": [4.16, 6.25, 3.63], "O31": [3.95, 4.04, 2.39], "O33": [4.5, 1.29, 2.66], "O34": [7.55, 9.18, 3.86], "O36": [11.57, 7.4, 0.73], "O37": [1.84, 7.26, 2.23], "O38": [3.39, 7.18, 6.0], "O39": [10.21, 8.58, 10.42], "O40": [6.03, 3.06, 1.27], "O41": [10.87, 10.46, 7.52], "O42": [11.58, 10.27, 4.87], "O43": [5.92, 10.83, 5.17], "O44": [7.1, 6.48, 7.85], "O45": [2.4, 9.48, 12.31], "O46": [8.38, 6.52, 4.75], "O47": [5.03, 9.71, 1.9], "O48": [6.8, 1.69, 9.99], "O49": [10.78, 5.17, 11.95], "O50": [0.25, 1.53, 5.79], "O51": [2.13, 10.21, 7.6], "O52": [6.11, 5.95, 10.46], "O53": [1.88, 4.44, 10.13], "O54": [2.58, 0.41, 4.6], "O55": [8.03, 5.77, 1.78], "O56": [5.7, 9.24, 7.53], "O57": [9.65, 6.15, 7.22], "O58": [1.3, 4.61, 0.87], "O59": [4.34, 5.44, 8.32], "O60": [5.11, 1.28, 12.05], "O61": [12.07, 10.17, 1.87], "O62": [12.04, 2.84, 10.91], "O63": [12.1, 3.21, 2.81], "O64": [7.81, 4.14, -0.37], "O65": [9.75, 2.35, -0.2], "O66": [2.59, 10.84, 2.19], "O67": [9.0, 11.04, 11.22], "O68": [2.05, 11.34, 10.15], "Te69": [5.53, 11.05, 6.95], "Te70": [7.21, 6.15, 12.35], "Te71": [3.49, 7.79, 0.58], "Te72": [4.94, 7.58, 4.82], "Te73": [11.32, 11.51, 3.53], "Te74": [7.96, 11.0, 3.91], "Te75": [7.75, 2.31, 0.44], "Te76": [12.02, 7.79, 2.8], "Te77": [4.24, 2.46, 1.24], "Te78": [0.58, 6.07, 11.95], "Te79": [1.66, 2.46, 9.74], "Te80": [7.72, 5.13, 5.83], "Te82": [9.52, 3.62, 3.56], "Te83": [11.17, 5.18, 6.8], "Te84": [5.87, 4.69, 9.12], "Te85": [4.78, 1.66, 10.23], "Te86": [1.2, 4.38, 2.8], "Te87": [3.71, 4.35, 6.48], "Te88": [10.14, 9.66, 11.88], "Te89": [0.98, 10.23, 9.04], "Te90": [10.1, 9.3, 6.29], "Te91": [10.35, 3.75, 10.84], "Te92": [8.16, 7.51, 2.89], "Te93": [1.82, 8.28, 5.85], "Te94": [5.38, 8.66, 9.49], "Te95": [1.73, 5.88, 8.85], "Te96": [10.45, 1.75, 7.1], "Te97": [8.52, 7.25, 8.78], "Te98": [8.16, 11.37, 9.34], "Te99": [6.45, 9.93, 0.72], "Te100": [2.1, 1.41, 6.09], "Te101": [5.53, 5.13, 2.82]}}, {"charge": "−1", "unpaired_electrons": 1, "carriers": "on or beside the defect", "formation_energy_in_r2scan_ev": -3.85, "correction_included_in_hse06_ev": 0.12, "bonds_of_the_added_Ti": "O at 1.89, O at 1.93, O at 2.02, O at 2.04, O at 2.06 Å", "atoms_with_most_spin": [{"atom": "Ti102", "spin": 0.88}], "other_minima": [{"uncorrected_energy_over_this_in_hse06_ev": 0.35, "unpaired_electrons": 1}], "unpaired_electrons_tried_in_either_method": [1], "starts": {"HSE06": 4, "r²SCAN": 13}, "largest_force_ev_per_angstrom": 0.024, "relaxed_positions_of_atoms_that_moved_over_0.15_angstrom": {"O1": [7.45, 8.64, 1.39], "O2": [6.84, 0.59, 6.17], "O3": [0.14, 6.09, 5.12], "O4": [11.42, 10.79, 11.56], "O5": [7.04, 11.41, 1.73], "O6": [12.2, 0.9, 8.54], "O7": [10.13, 4.38, 5.18], "O8": [5.03, 3.97, 9.75], "O9": [9.38, 1.25, 9.25], "O10": [6.67, 7.0, 3.47], "O11": [2.72, 2.44, 10.55], "O12": [7.84, 2.52, 2.35], "O13": [5.54, 5.65, 5.61], "O14": [2.79, 7.98, 8.06], "O15": [2.12, 3.1, 5.26], "O16": [6.06, 5.95, 0.87], "O17": [3.12, 4.64, 7.27], "O18": [4.47, 8.66, 12.04], "O19": [0.89, 6.23, 7.63], "O20": [9.24, 1.91, 4.49], "O21": [5.7, 10.86, 9.95], "O22": [4.86, 2.84, 6.1], "O23": [11.9, 4.83, 2.87], "O25": [6.97, 8.64, 9.71], "O27": [10.94, 3.26, 8.3], "O28": [7.86, 4.36, 4.19], "O30": [4.34, 6.57, 3.24], "O31": [3.85, 4.71, 1.67], "O32": [3.15, 8.94, 4.27], "O33": [3.02, 2.17, 1.15], "O34": [7.62, 9.32, 4.38], "O35": [9.51, 10.67, 5.8], "O36": [12.05, 6.93, 1.15], "O37": [1.47, 7.14, 3.33], "O38": [3.21, 6.76, 5.56], "O39": [9.84, 8.5, 11.02], "O40": [5.66, 3.08, 1.17], "O41": [11.25, 9.9, 7.65], "O42": [11.78, 9.54, 4.4], "O43": [4.83, 11.2, 4.92], "O44": [7.27, 6.7, 7.62], "O45": [1.74, 9.28, 12.1], "O46": [8.87, 6.88, 4.93], "O47": [5.12, 9.64, 2.44], "O48": [6.8, 1.97, 9.48], "O49": [10.71, 4.95, 12.13], "O50": [0.03, 1.55, 5.98], "O51": [1.87, 10.14, 6.74], "O52": [7.07, 5.8, 9.96], "O53": [0.96, 4.63, 10.07], "O54": [1.78, 0.62, 4.11], "O55": [8.68, 6.04, 1.88], "O56": [5.35, 9.66, 7.41], "O57": [10.12, 6.0, 7.15], "O58": [1.44, 4.18, 0.44], "O59": [4.74, 6.42, 8.5], "O60": [4.99, 1.92, 11.52], "O62": [11.87, 2.62, 10.93], "O63": [12.18, 2.19, 1.75], "O65": [9.66, 2.02, 0.24], "O66": [2.6, 10.45, 1.81], "O67": [8.38, 10.94, 11.37], "O68": [3.2, 10.48, 9.12], "Te69": [5.35, 11.56, 6.66], "Te70": [7.9, 6.19, 12.55], "Te71": [2.97, 7.81, 0.58], "Te72": [5.02, 7.31, 4.9], "Te74": [8.21, 11.22, 4.48], "Te75": [7.29, 2.09, 0.62], "Te76": [11.65, 6.67, 3.04], "Te77": [4.04, 3.33, 0.11], "Te78": [0.5, 5.79, 11.83], "Te79": [1.18, 2.85, 9.55], "Te80": [8.58, 5.29, 5.85], "Te82": [9.28, 3.42, 3.39], "Te83": [11.78, 5.26, 6.59], "Te84": [6.11, 5.14, 8.49], "Te85": [4.77, 2.05, 9.65], "Te86": [1.46, 3.18, 2.14], "Te87": [3.74, 4.17, 5.5], "Te88": [9.92, 9.9, 12.17], "Te89": [1.5, 9.72, 8.53], "Te90": [10.15, 9.0, 6.51], "Te91": [10.08, 3.4, 11.2], "Te92": [8.26, 7.92, 3.21], "Te93": [1.77, 7.98, 5.09], "Te94": [4.89, 9.31, 9.24], "Te95": [2.71, 6.16, 8.51], "Te96": [10.63, 1.56, 7.61], "Te98": [8.07, 11.32, 9.52], "Te99": [6.1, 9.89, 0.92], "Te100": [1.84, 1.2, 5.86], "Ti102": [3.62, 10.59, 3.4]}}, {"charge": "−2", "unpaired_electrons": 0, "carriers": "some trapped elsewhere in the film", "lowest_of_the_charges_tried_at_fermi_levels": "above 2.58 eV", "formation_energy_in_r2scan_ev": -2.32, "correction_included_in_hse06_ev": 0.5, "bonds_of_the_added_Ti": "O at 1.73, O at 1.89, O at 1.91, O at 1.92, O at 2.05 Å", "trapped_pairs": [{"what": "a pair of electrons", "mainly_on": [{"atom": "Te95", "share": 0.52, "from_the_added_atom_angstrom": 7.4, "bonds": "O at 1.95, O at 2.07, O at 2.24 Å"}]}], "other_minima": [{"uncorrected_energy_over_this_in_hse06_ev": 0.11, "unpaired_electrons": 0}, {"uncorrected_energy_over_this_in_hse06_ev": 0.22, "unpaired_electrons": 0}], "unpaired_electrons_tried_in_either_method": [0, 2], "starts": {"HSE06": 4, "r²SCAN": 21}, "largest_force_ev_per_angstrom": 0.028, "relaxed_positions_of_atoms_that_moved_over_0.15_angstrom": {"O1": [7.47, 8.41, 1.21], "O2": [6.94, 0.74, 7.39], "O3": [0.64, 7.26, 4.61], "O4": [11.72, 10.6, 11.44], "O5": [7.27, 11.17, 1.85], "O6": [11.91, 1.14, 8.33], "O7": [9.93, 4.24, 5.45], "O8": [5.11, 3.52, 10.53], "O9": [9.24, 1.55, 8.75], "O10": [6.17, 7.17, 3.15], "O11": [2.84, 2.31, 10.92], "O12": [8.28, 2.52, 2.22], "O13": [5.7, 5.5, 5.42], "O14": [0.7, 7.56, 7.18], "O15": [2.91, 3.01, 5.42], "O16": [5.43, 5.79, 0.94], "O17": [2.95, 3.03, 8.13], "O19": [-0.19, 5.47, 8.67], "O20": [9.69, 1.88, 4.26], "O21": [5.57, 10.44, 9.92], "O22": [5.44, 3.34, 7.29], "O23": [11.45, 6.0, 2.88], "O25": [7.2, 8.38, 9.84], "O26": [8.73, 8.73, 7.61], "O27": [10.79, 3.51, 7.89], "O28": [7.62, 3.83, 4.38], "O30": [4.0, 6.29, 3.62], "O31": [3.81, 4.09, 2.33], "O32": [3.74, 9.01, 4.03], "O33": [4.39, 1.33, 2.61], "O34": [7.37, 9.25, 3.86], "O35": [8.81, 10.58, 5.64], "O36": [11.63, 7.51, 0.62], "O37": [1.79, 7.33, 2.24], "O38": [3.19, 7.28, 5.99], "O39": [10.05, 8.64, 10.39], "O40": [5.9, 3.09, 1.22], "O41": [10.84, 10.39, 7.43], "O42": [11.52, 10.4, 4.77], "O43": [5.85, 10.96, 5.28], "O45": [2.22, 9.36, 12.28], "O46": [8.2, 6.54, 4.81], "O47": [4.96, 9.74, 1.86], "O48": [6.81, 1.65, 10.0], "O49": [10.61, 5.37, 12.02], "O50": [0.33, 1.81, 5.83], "O51": [2.27, 9.82, 7.58], "O52": [6.13, 5.95, 10.64], "O53": [1.88, 4.69, 10.09], "O54": [2.35, 0.47, 4.34], "O55": [7.92, 5.79, 1.9], "O56": [5.67, 9.27, 7.55], "O57": [9.58, 6.12, 7.22], "O58": [1.21, 4.62, 0.91], "O59": [4.51, 5.4, 8.58], "O60": [4.94, 1.25, 12.02], "O61": [11.98, 10.33, 1.73], "O62": [12.05, 3.15, 11.21], "O63": [11.99, 3.32, 2.91], "O64": [7.79, 4.17, -0.26], "O65": [9.71, 2.43, 0.05], "O66": [2.53, 10.89, 1.98], "O67": [8.95, 11.06, 11.39], "O68": [2.29, 11.02, 10.08], "Te70": [7.16, 6.19, 12.39], "Te72": [4.77, 7.63, 4.82], "Te73": [11.19, 11.6, 3.41], "Te74": [7.85, 11.04, 3.92], "Te75": [7.68, 2.33, 0.5], "Te76": [11.95, 7.88, 2.74], "Te77": [4.13, 2.5, 1.18], "Te78": [0.59, 6.08, 11.91], "Te79": [1.57, 2.86, 9.67], "Te80": [7.49, 5.14, 5.88], "Te81": [1.24, 10.69, 0.39], "Te82": [9.39, 3.66, 3.65], "Te83": [11.1, 5.11, 6.87], "Te84": [6.08, 4.63, 9.27], "Te85": [4.7, 1.67, 10.19], "Te86": [1.09, 4.49, 2.83], "Te87": [3.85, 4.26, 6.97], "Te88": [10.12, 9.65, 11.9], "Te89": [1.14, 10.06, 9.05], "Te90": [10.02, 9.29, 6.21], "Te91": [10.31, 3.81, 11.05], "Te92": [8.03, 7.53, 2.96], "Te93": [1.65, 8.42, 5.82], "Te94": [5.34, 8.66, 9.51], "Te95": [1.62, 6.17, 8.67], "Te96": [10.52, 1.66, 7.16], "Te97": [8.51, 7.27, 8.78], "Te98": [8.2, 11.31, 9.44], "Te99": [6.39, 9.95, 0.7], "Te100": [2.15, 1.39, 5.97], "Te101": [5.38, 5.17, 2.84], "Ti102": [3.76, 10.73, 3.18]}}]}